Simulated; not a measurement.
{"formula": "Rb2Mg(H2P2O7)2·2H2O", "space_group": "P-1", "property": "Seebeck coefficient against doping and temperature", "of": {"carriers": "electrons"}, "method": {"name": "Boltzmann equation at a constant relaxation time, on r²SCAN's bands with spin–orbit coupling", "program": "The DFT code and BoltzTraP2 26.3.1", "known_error": "In our only tests with gaps over 1 eV in r²SCAN, on three oxides and TiCoSb, whose gaps reach 2.2 eV, it fell short of all 14 measured coefficients, typically by a third."}, "notes": ["BoltzTraP2 interpolated the bands from 185 k-points that symmetry leaves distinct, and misses further points near the edges by about 1 meV.", "Each mass is that of one parabolic band with as many electrons and the same conductivity or Seebeck coefficient.", "The values without an axis are for grains of all orientations side by side. In so low a symmetry the axes are the conductivity's principal ones, which are found anew at each doping and temperature.", "While one sign of carrier conducts, the coefficient depends on how the relaxation time changes with energy, and not on its length. The second set of values has scattering in proportion to the density of states, which in doped crystals missed measurements by more, nearly always falling short, and sometimes had the wrong sign.", "The highest power factor is sought among the dopings of 10¹⁷ to 10²¹ per cm³ that give the coefficient the carriers' own sign, and leave the Fermi level within 0.5 eV of the gap.", "Doping only moves the Fermi level in the static crystal's bands, which is crude at 10²¹ per cm³. Phonon drag and polarons are left out, and whether the crystal can be so doped or so heated isn't calculated.", "The remaining notes are on the crystal's structure and ground state.", "The gap in r²SCAN is typically 20 to 30% too narrow, by our tests."], "caution": "Some of these results are doubtful; see the notes after them.", "structure": {"cell": {"a": 6.925, "b": 7.403, "c": 7.76, "alpha": 81.58, "beta": 70.35, "gamma": 85.1}, "sites": [["Rb", "2i", 0.3979, 0.7763, 0.2114], ["Mg", "1a", 0, 0, 0], ["H", "2i", 0.1233, 0.1852, 0.6459], ["H", "2i", 0.121, 0.3185, 0.7877], ["H", "2i", 0.2411, 0.4611, 0.0389], ["H", "2i", 0.4231, 0.2338, 0.4165], ["P", "2i", 0.1548, 0.2328, 0.2563], ["P", "2i", 0.2618, 0.6919, 0.7456], ["O", "2i", 0.0626, 0.2073, 0.7749], ["O", "2i", 0.087, 0.7273, 0.6473], ["O", "2i", 0.1857, 0.1136, 0.1078], ["O", "2i", 0.2339, 0.1564, 0.411], ["O", "2i", 0.2418, 0.4983, 0.842], ["O", "2i", 0.2504, 0.4231, 0.1686], ["O", "2i", 0.2469, 0.8373, 0.8654], ["O", "2i", 0.4551, 0.7088, 0.5689]], "relaxed_in": "r²SCAN", "starting_structure": "a calculated one from the Materials Project"}, "values": {"net_doping_per_cm3": [1e+18, 1e+19, 1e+20, 1e+21], "seebeck_coefficient_microvolt_per_K": {"300 K": [-408, -217, -70, null], "600 K": [-498, -302, -127, null], "900 K": [-551, -354, -170, null]}, "seebeck_coefficient_with_scattering_by_density_of_states_microvolt_per_K": {"300 K": [-359, -174, -47, null], "600 K": [-450, -256, -92, null], "900 K": [-503, -306, -128, null]}, "seebeck_coefficient_by_axis_microvolt_per_K": {"best conducting": {"300 K": [-408, -217, -71, null], "600 K": [-498, -302, -127, null], "900 K": [-551, -354, -169, null]}, "second": {"300 K": [-408, -217, -70, null], "600 K": [-498, -302, -127, null], "900 K": [-551, -354, -169, null]}, "third": {"300 K": [-408, -217, -70, null], "600 K": [-498, -302, -127, null], "900 K": [-551, -354, -170, null]}}, "conductivity_over_relaxation_time_1e18_per_ohm_m_s": {"300 K": [0.054, 0.54, 5.2, null], "600 K": [0.053, 0.53, 5.2, null], "900 K": [0.052, 0.52, 5.1, null]}, "conductivity_over_relaxation_time_by_axis_1e18_per_ohm_m_s": {"best conducting": {"300 K": [0.056, 0.56, 5.5, null], "600 K": [0.055, 0.55, 5.4, null], "900 K": [0.054, 0.54, 5.3, null]}, "second": {"300 K": [0.054, 0.54, 5.2, null], "600 K": [0.053, 0.53, 5.2, null], "900 K": [0.052, 0.52, 5.1, null]}, "third": {"300 K": [0.052, 0.52, 5.0, null], "600 K": [0.051, 0.51, 5.0, null], "900 K": [0.05, 0.5, 4.9, null]}}, "fermi_level_above_the_conduction_band_bottom_eV": {"300 K": [-0.06, 0.01, 0.15, null], "600 K": [-0.17, -0.04, 0.13, null], "900 K": [-0.3, -0.12, 0.11, null]}, "conductivity_mass_in_electron_masses": {"300 K": [0.52, 0.52, 0.54, null], "600 K": [0.53, 0.53, 0.54, null], "900 K": [0.54, 0.54, 0.55, null]}, "seebeck_mass_in_electron_masses": {"300 K": [0.51, 0.51, 0.52, null], "600 K": [0.52, 0.52, 0.52, null], "900 K": [0.52, 0.52, 0.53, null]}, "highest_power_factor_over_relaxation_time_1e10_W_per_m_K2_s": {"300 K": 3.0, "600 K": 8.4, "900 K": 15}, "doping_at_that_power_factor_per_cm3": {"300 K": 3e+19, "600 K": 9e+19, "900 K": 2e+20}, "seebeck_coefficient_at_that_power_factor_microvolt_per_K": {"300 K": -130, "600 K": -132, "900 K": -133}, "gap_of_these_bands_eV": 6.14}, "ground_state": {"method": "r²SCAN", "program": "dft", "energy_above_hull_meV_per_atom": 0, "magnetic_order": "none"}, "notes_on_the_results": {"notes": ["The bands have a gap of 6.14 eV, against a gap of 6.14 eV without spin–orbit coupling.", "Within 0.3 eV of their bottom, the conduction bands have minima at Γ (one valley).", "A null Seebeck coefficient at one doping is where the Fermi level would lie over 0.5 eV beyond the gap, which wasn't calculated."]}, "run_times": {"this_property": ["r²SCAN+SOC single point with band energies, 3 runs (31 atoms, 36 k-points): from 45 s (bands at 53 k-points) to 66 s (bands at 111 k-points) on 16 vCPUs (AMD EPYC), summing to 2.7 min.", "BoltzTraP2, band interpolation and Boltzmann transport (31 atoms, 15 bands, 185 irreducible k-points): 7 s on 4 vCPUs (AMD EPYC).", "BoltzTraP2, band interpolation and search for valleys (31 atoms, 15 bands, 185 irreducible k-points): 4 s on 4 vCPUs (AMD EPYC).", "Together these used 44 vCPU-minutes."]}}